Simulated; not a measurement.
{"material": "Au₂Ga on AlAs(110)", "family": "metallic compounds on III–V and II–VI semiconductors", "design": {"semiconductor": "AlAs", "face": "(110)", "contact": "Au2Ga"}, "name": "Au₂Ga on AlAs(110)", "semiconductor": "AlAs", "semiconductor_face": "(110)", "contact": "Au2Ga", "contact_structure": "relaxed from COD 1510410", "contact_space_group": "Cmc2_1", "spin": "none, so any magnetic order is left out", "terminating_element": null, "segregated_element": null, "method": "Periodic cells of alternating semiconductor and contact, each with two interfaces and its own orientation of the contact, which takes the strain. The learned potential PET-MAD chose each cell's endings and arrangement. Our DFT code then relaxed all but the semiconductor's middle in r²SCAN (PAW, 480 eV). A barrier joins r²SCAN's Fermi level to the bulk's HSE06 band edges through the electrostatic potential in that middle, with spin–orbit coupling in the valence edge. It and the interface energy are means of the cell's two interfaces. The interface energy is against the bulk semiconductor and the strained contact, whose strain energy is the learned potential's, at the chemical potentials given, which are in the middle of any range that is left free, and against the pure element for any added atoms. That with no reservoir has each cell at the potentials that favour it least, of those that the two crystals allow. A relaxation has settled once its forces are under 0.12 eV/Å and the next step promises under 0.03 eV, or once they are under 0.35 eV/Å and two steps have gained under 0.03 eV.", "check_against_measurements": {"summary": "This method failed its comparison with measurements on such contacts. Against 47 published barriers of cleanly laid contacts on III–V crystals, nearly all pure metals and two on an antimony-covered face, it was 0.30 eV off (root mean square), and 0.19 eV too low on average. The difference between two contacts on one crystal was 0.22 eV off, which is worse than the 0.17 eV of predicting none, though the difference between two semiconductors under one metal did beat that. These compounds, the ordered alloys and interface energies are unchecked. So these values are this method's, and aren't known to be a real contact's.", "properties": {}}, "notes": ["arsenic's chemical potential is against its layers as r²SCAN relaxed them, which lie much further apart than in grey arsenic", "every interface is clean and at 0 K; the search lets the outer 3 to 4 Å of each crystal mix, which for a reactive metal can take up most or all of the contact, as that may be only 11 Å thick", "the search is short and can miss the lowest arrangement, and the barriers have no image lowering or band bending", "the k-mesh is shifted to leave out the zone's centre, so states at a band's very edge aren't sampled; a negative barrier means that the Fermi level lies in the band, and its size is rough", "VASP supplied the band edges' small steps from the k-mesh to the true extrema, and the spin–orbit shift"], "caution": "Some of these results are doubtful; see the notes after them.", "electron_barrier_eV": 1.12, "hole_barrier_eV": 0.88, "hse06_band_gap_eV": 1.99, "interface_energy_J_per_m2": 0.46, "interface_energy_with_no_reservoir_J_per_m2": 0.58, "values_are": "means over the cells", "cells_without_a_result": 0, "barrier_standard_error_eV": 0.1, "barrier_standard_error_is": "from these cells' scatter", "chemical_potentials_against_the_elements_eV": {"Al": -0.63, "As": -0.63, "Au": -0.1, "Ga": -0.21}, "cells": [{"contact_face": "(010)", "contact_strains_percent": [1.2, -2.6], "area_angstrom2": 68.4, "formula": "Al39As39Au30Ga18", "electron_barrier_eV": 1.22, "hole_barrier_eV": 0.78, "interface_energy_J_per_m2": 0.41, "k_mesh": [4, 4, 1], "largest_force_eV_per_angstrom": 0.063, "relaxation_settled": true, "thickest_mixed_layer_angstrom": 0.0, "contact_atoms": 48, "contact_atoms_over_3.6_angstrom_from_the_semiconductors": 32, "structure_from_the_learned_potential": {"lattice_angstrom": [[4.014, 5.676, 0.0], [-8.028, 5.676, 0.0], [2.413, -1.226, 39.306]], "species": ["Au", "Au", "Ga", "Ga", "Ga", "Ga", "Au", "Au", "Au", "Au", "Au", "Au", "Au", "Ga", "Ga", "Al", "Al", "Al", "As", "As", "As", "As", "As", "As", "Al", "Al", "Al", "Al", "Al", "Al", "As", "As", "As", "Al", "As", "Al", "As", "Al", "As", "Al", "As", "Al", "As", "Al", "As", "Al", "As", "Al", "As", "Al", "As", "Al", "As", "Al", "As", "Al", "As", "Al", "As", "Al", "As", "Al", "As", "Al", "As", "Al", "As", "Al", "As", "Al", "As", "Al", "As", "Al", "As", "As", "As", "As", "Al", "Al", "Al", "Al", "Al", "Al", "As", "As", "As", "As", "As", "As", "Al", "Al", "Al", "Au", "Ga", "Ga", "Au", "Au", "Au", "Ga", "Ga", "Au", "Au", "Ga", "Ga", "Au", "Au", "Au", "Au", "Au", "Au", "Au", "Au", "Au", "Ga", "Ga", "Ga", "Ga", "Ga", "Ga", "Au", "Au", "Au", "Au", "Au", "Au"], "cartesian_positions_angstrom": [[3.151, 6.199, -16.95], [0.52, 7.978, -16.868], [0.602, 5.482, -16.171], [0.612, 2.547, -16.23], [-4.134, 4.571, -15.574], [-3.573, 7.891, -15.617], [-1.527, 4.031, -15.704], [-2.626, 10.359, -15.668], [2.607, 4.021, -15.303], [-1.149, 8.011, -14.481], [-5.969, 7.118, -14.29], [1.694, 7.108, -14.232], [-3.245, 6.143, -13.771], [-0.617, 5.573, -13.804], [3.89, 5.954, -13.762], [-6.018, 8.466, -12.197], [-1.977, 8.594, -12.156], [-2.043, 2.702, -12.094], [-3.907, 4.336, -12.068], [-4.037, 9.93, -11.975], [-0.038, 4.151, -11.935], [-1.98, 7.145, -10.11], [-6.027, 7.1, -10.098], [1.994, 7.045, -10.025], [-3.995, 5.709, -10.038], [-0.019, 5.655, -9.997], [-4.008, 11.34, -9.974], [-6.022, 8.501, -8.052], [-1.984, 8.516, -8.044], [-2.019, 2.828, -8.036], [-4.003, 4.277, -8.036], [-0.01, 4.237, -8.008], [-4.005, 9.909, -8.0], [-4.014, 5.676, -6.021], [-2.007, 7.095, -6.021], [0.0, 0.0, -6.021], [-6.021, 7.095, -6.021], [0.0, 5.676, -6.021], [-2.007, 1.419, -6.021], [-2.007, 8.514, -4.014], [-4.014, 4.257, -4.014], [2.007, 2.838, -4.014], [-4.014, 9.934, -4.014], [-2.007, 2.838, -4.014], [0.0, 4.257, -4.014], [-4.014, 5.676, -2.007], [-2.007, 7.095, -2.007], [0.0, 0.0, -2.007], [-6.021, 7.095, -2.007], [0.0, 5.676, -2.007], [-2.007, 1.419, -2.007], [-2.007, 8.514, 0.0], [-4.014, 4.257, 0.0], [2.007, 2.838, 0.0], [-4.014, 9.934, 0.0], [-2.007, 2.838, 0.0], [0.0, 4.257, 0.0], [-4.014, 5.676, 2.007], [-2.007, 7.095, 2.007], [0.0, 0.0, 2.007], [-6.021, 7.095, 2.007], [0.0, 5.676, 2.007], [-2.007, 1.419, 2.007], [-2.007, 8.514, 4.014], [-4.014, 4.257, 4.014], [2.007, 2.838, 4.014], [-4.014, 9.934, 4.014], [-2.007, 2.838, 4.014], [0.0, 4.257, 4.014], [-4.014, 5.676, 6.021], [-2.007, 7.095, 6.021], [0.0, 0.0, 6.021], [-6.021, 7.095, 6.021], [0.0, 5.676, 6.021], [-2.007, 1.419, 6.021], [-4.016, 9.927, 8.014], [-4.021, 4.256, 8.033], [0.004, 4.239, 8.002], [-2.011, 8.505, 8.045], [-2.014, 2.835, 8.038], [-6.017, 8.502, 8.044], [-4.016, 11.344, 10.016], [0.007, 5.684, 9.967], [-4.038, 5.691, 10.027], [2.011, 7.109, 10.074], [-2.005, 7.077, 10.065], [-6.044, 7.101, 10.079], [0.022, 4.249, 11.967], [-4.065, 4.261, 12.017], [-3.979, 9.869, 11.952], [-2.003, 8.412, 12.16], [-5.981, 8.48, 12.14], [-2.042, 2.864, 12.106], [-0.062, -0.17, 14.062], [0.004, 6.137, 13.522], [-4.163, 5.613, 14.077], [-2.116, 7.231, 14.39], [-5.948, 7.449, 14.391], [1.925, 7.535, 14.365], [-3.881, 8.907, 15.322], [0.01, 3.214, 15.089], [-2.338, 4.389, 15.684], [-5.941, 4.955, 15.937], [2.886, 5.936, 16.291], [-0.331, 8.491, 16.029], [0.184, 5.692, 16.05], [-6.049, 8.934, 16.865], [-3.23, 6.697, 16.965], [-2.029, 2.867, 18.232], [-4.66, 4.631, 18.404], [-7.386, 6.621, 18.05], [-0.69, 7.358, 18.342], [-3.39, 9.306, 18.171], [1.738, 5.636, 18.539], [-2.19, 5.309, 19.011], [-4.946, 7.222, 18.853], [0.342, 3.442, 18.973], [1.147, 7.272, 20.555], [-1.431, 9.038, 20.486], [-4.191, 10.923, 20.16], [-1.466, 3.69, 21.159], [-3.851, 5.369, 21.237], [-6.756, 7.394, 20.822], [-1.229, 6.558, 21.158], [-3.948, 8.376, 20.951], [1.328, 4.624, 21.17]]}, "structure_relaxed_in_r2scan": {"lattice_angstrom": [[4.014, 5.676, 0.0], [-8.028, 5.676, 0.0], [2.463, -1.317, 39.287]], "species": ["Au", "Au", "Ga", "Ga", "Ga", "Ga", "Au", "Au", "Au", "Au", "Au", "Au", "Au", "Ga", "Ga", "Al", "Al", "Al", "As", "As", "As", "As", "As", "As", "Al", "Al", "Al", "Al", "Al", "Al", "As", "As", "As", "Al", "As", "Al", "As", "Al", "As", "Al", "As", "Al", "As", "Al", "As", "Al", "As", "Al", "As", "Al", "As", "Al", "As", "Al", "As", "Al", "As", "Al", "As", "Al", "As", "Al", "As", "Al", "As", "Al", "As", "Al", "As", "Al", "As", "Al", "As", "Al", "As", "As", "As", "As", "Al", "Al", "Al", "Al", "Al", "Al", "As", "As", "As", "As", "As", "As", "Al", "Al", "Al", "Au", "Ga", "Ga", "Au", "Au", "Au", "Ga", "Ga", "Au", "Au", "Ga", "Ga", "Au", "Au", "Au", "Au", "Au", "Au", "Au", "Au", "Au", "Ga", "Ga", "Ga", "Ga", "Ga", "Ga", "Au", "Au", "Au", "Au", "Au", "Au"], "cartesian_positions_angstrom": [[3.096, 6.286, -16.887], [0.481, 8.045, -16.882], [0.552, 5.529, -16.215], [0.585, 2.607, -16.218], [-4.176, 4.58, -15.525], [-3.576, 7.893, -15.59], [-1.545, 4.049, -15.666], [-2.657, 10.39, -15.748], [2.597, 4.035, -15.33], [-1.159, 8.002, -14.476], [-5.947, 7.106, -14.286], [1.729, 7.109, -14.253], [-3.192, 6.104, -13.773], [-0.509, 5.584, -13.798], [3.914, 5.906, -13.77], [-6.027, 8.452, -12.182], [-1.967, 8.582, -12.139], [-2.038, 2.687, -12.108], [-3.906, 4.308, -12.057], [-4.036, 9.9, -11.977], [-0.04, 4.135, -11.928], [-1.98, 7.133, -10.098], [-6.024, 7.088, -10.089], [2.002, 7.043, -10.024], [-3.994, 5.695, -10.039], [-0.011, 5.653, -9.994], [-4.006, 11.326, -9.979], [-6.023, 8.497, -8.054], [-1.987, 8.512, -8.045], [-2.017, 2.824, -8.04], [-4.004, 4.272, -8.031], [-0.007, 4.235, -8.006], [-4.007, 9.906, -7.997], [-4.014, 5.676, -6.021], [-2.007, 7.095, -6.021], [0.0, 0.0, -6.021], [-6.021, 7.095, -6.021], [0.0, 5.676, -6.021], [-2.007, 1.419, -6.021], [-2.007, 8.514, -4.014], [-4.014, 4.257, -4.014], [2.007, 2.838, -4.014], [-4.014, 9.934, -4.014], [-2.007, 2.838, -4.014], [0.0, 4.257, -4.014], [-4.014, 5.676, -2.007], [-2.007, 7.095, -2.007], [0.0, 0.0, -2.007], [-6.021, 7.095, -2.007], [0.0, 5.676, -2.007], [-2.007, 1.419, -2.007], [-2.007, 8.514, 0.0], [-4.014, 4.257, 0.0], [2.007, 2.838, 0.0], [-4.014, 9.934, 0.0], [-2.007, 2.838, 0.0], [0.0, 4.257, 0.0], [-4.014, 5.676, 2.007], [-2.007, 7.095, 2.007], [0.0, 0.0, 2.007], [-6.021, 7.095, 2.007], [0.0, 5.676, 2.007], [-2.007, 1.419, 2.007], [-2.007, 8.514, 4.014], [-4.014, 4.257, 4.014], [2.007, 2.838, 4.014], [-4.014, 9.934, 4.014], [-2.007, 2.838, 4.014], [0.0, 4.257, 4.014], [-4.014, 5.676, 6.021], [-2.007, 7.095, 6.021], [0.0, 0.0, 6.021], [-6.021, 7.095, 6.021], [0.0, 5.676, 6.021], [-2.007, 1.419, 6.021], [-4.016, 9.935, 8.02], [-4.016, 4.267, 8.041], [0.006, 4.247, 7.996], [-2.008, 8.516, 8.046], [-2.011, 2.842, 8.035], [-6.018, 8.511, 8.038], [-4.022, 11.361, 10.022], [0.015, 5.702, 9.954], [-4.033, 5.711, 10.041], [2.014, 7.131, 10.064], [-1.997, 7.096, 10.058], [-6.046, 7.109, 10.059], [0.017, 4.267, 11.942], [-4.061, 4.311, 12.054], [-3.987, 9.846, 11.94], [-1.977, 8.434, 12.159], [-6.002, 8.482, 12.122], [-2.059, 2.895, 12.099], [-0.108, -0.225, 14.054], [0.045, 6.141, 13.498], [-4.204, 5.608, 14.167], [-2.068, 7.251, 14.382], [-6.025, 7.405, 14.357], [1.981, 7.516, 14.339], [-3.889, 8.876, 15.31], [0.051, 3.239, 15.142], [-2.29, 4.392, 15.638], [-6.009, 4.928, 15.986], [2.833, 5.952, 16.28], [-0.285, 8.558, 16.042], [0.162, 5.729, 16.039], [-5.973, 8.888, 16.894], [-3.24, 6.68, 16.897], [-2.066, 2.832, 18.185], [-4.664, 4.63, 18.445], [-7.41, 6.628, 18.003], [-0.743, 7.368, 18.296], [-3.34, 9.286, 18.213], [1.698, 5.591, 18.53], [-2.218, 5.302, 18.989], [-4.931, 7.191, 18.853], [0.311, 3.408, 18.967], [1.123, 7.26, 20.526], [-1.423, 9.004, 20.539], [-4.205, 10.919, 20.138], [-1.479, 3.671, 21.168], [-3.86, 5.342, 21.233], [-6.727, 7.359, 20.816], [-1.234, 6.511, 21.151], [-3.953, 8.357, 20.952], [1.326, 4.585, 21.155]]}}, {"contact_face": "(010)", "contact_strains_percent": [1.2, -2.6], "area_angstrom2": 68.4, "formula": "Al41As40Au49Ga28", "electron_barrier_eV": 1.02, "hole_barrier_eV": 0.98, "interface_energy_J_per_m2": 0.51, "k_mesh": [4, 4, 1], "largest_force_eV_per_angstrom": 0.049, "relaxation_settled": true, "thickest_mixed_layer_angstrom": 0.0, "contact_atoms": 77, "contact_atoms_over_3.6_angstrom_from_the_semiconductors": 62, "structure_from_the_learned_potential": {"lattice_angstrom": [[4.014, 5.676, 0.0], [-8.028, 5.676, 0.0], [3.702, -1.264, 47.571]], "species": ["Au", "Au", "Ga", "Ga", "Ga", "Ga", "Au", "Au", "Au", "Ga", "Au", "Au", "Au", "Au", "Ga", "Ga", "Al", "As", "Al", "Al", "As", "As", "Al", "As", "As", "Al", "As", "Al", "As", "As", "As", "Al", "Al", "Al", "Al", "Al", "Al", "As", "As", "As", "Al", "As", "Al", "As", "Al", "As", "Al", "As", "Al", "As", "Al", "As", "Al", "As", "Al", "As", "Al", "As", "Al", "As", "Al", "As", "Al", "As", "Al", "As", "Al", "As", "Al", "As", "Al", "As", "Al", "As", "Al", "As", "Al", "As", "Al", "As", "Al", "As", "As", "As", "As", "Al", "Al", "Al", "Al", "Al", "As", "As", "Al", "As", "As", "Al", "Al", "Au", "Au", "Ga", "Ga", "Ga", "Au", "Au", "Au", "Au", "Au", "Au", "Au", "Au", "Ga", "Ga", "Ga", "Ga", "Ga", "Ga", "Au", "Au", "Au", "Au", "Au", "Au", "Au", "Au", "Au", "Ga", "Ga", "Ga", "Au", "Au", "Au", "Au", "Au", "Au", "Ga", "Ga", "Ga", "Au", "Au", "Au", "Au", "Au", "Au", "Au", "Au", "Au", "Ga", "Ga", "Ga", "Ga", "Ga", "Ga", "Au", "Au", "Au", "Au", "Au", "Au"], "cartesian_positions_angstrom": [[-5.788, 6.662, -18.92], [-3.314, 5.01, -18.999], [-3.503, 10.433, -18.603], [-0.833, 5.944, -18.369], [-1.198, 8.826, -18.422], [1.907, 5.478, -18.071], [-2.83, 2.272, -18.05], [-3.467, 7.672, -17.684], [-0.144, 1.633, -17.609], [-5.868, 7.773, -16.483], [0.589, 4.156, -16.213], [-4.556, 10.071, -16.223], [-1.859, 5.56, -16.109], [-4.203, 4.168, -16.19], [-1.668, 2.927, -15.901], [-2.412, 8.922, -15.599], [0.006, 5.72, -14.215], [-6.015, 6.988, -14.115], [-4.038, 11.276, -14.11], [-4.033, 5.551, -14.11], [2.022, 7.122, -13.99], [-2.1, 7.144, -13.897], [-6.023, 8.506, -12.139], [0.012, 4.293, -12.152], [-4.025, 9.928, -12.045], [-1.985, 2.858, -12.0], [-3.995, 4.248, -12.024], [-2.001, 8.558, -11.901], [-6.031, 7.108, -10.091], [2.017, 7.1, -10.019], [-1.994, 7.071, -9.982], [0.022, 5.664, -10.076], [-4.016, 11.351, -10.035], [-4.023, 5.692, -10.036], [-6.022, 8.504, -8.046], [-2.006, 2.848, -8.018], [-2.001, 8.523, -8.003], [0.008, 4.258, -8.049], [-4.014, 9.928, -8.032], [-4.015, 4.265, -8.033], [-4.014, 5.676, -6.021], [-2.007, 7.095, -6.021], [0.0, 0.0, -6.021], [-6.021, 7.095, -6.021], [0.0, 5.676, -6.021], [-2.007, 1.419, -6.021], [-2.007, 8.514, -4.014], [-4.014, 4.257, -4.014], [2.007, 2.838, -4.014], [-4.014, 9.934, -4.014], [-2.007, 2.838, -4.014], [0.0, 4.257, -4.014], [-4.014, 5.676, -2.007], [-2.007, 7.095, -2.007], [0.0, 0.0, -2.007], [-6.021, 7.095, -2.007], [0.0, 5.676, -2.007], [-2.007, 1.419, -2.007], [-2.007, 8.514, 0.0], [-4.014, 4.257, 0.0], [2.007, 2.838, 0.0], [-4.014, 9.934, 0.0], [-2.007, 2.838, 0.0], [0.0, 4.257, 0.0], [-4.014, 5.676, 2.007], [-2.007, 7.095, 2.007], [0.0, 0.0, 2.007], [-6.021, 7.095, 2.007], [0.0, 5.676, 2.007], [-2.007, 1.419, 2.007], [-2.007, 8.514, 4.014], [-4.014, 4.257, 4.014], [2.007, 2.838, 4.014], [-4.014, 9.934, 4.014], [-2.007, 2.838, 4.014], [0.0, 4.257, 4.014], [-4.014, 5.676, 6.021], [-2.007, 7.095, 6.021], [0.0, 0.0, 6.021], [-6.021, 7.095, 6.021], [0.0, 5.676, 6.021], [-2.007, 1.419, 6.021], [-0.026, 4.2, 7.968], [-4.02, 9.941, 8.058], [-3.988, 4.297, 8.071], [-1.997, 8.58, 7.971], [-2.033, 2.81, 8.024], [-6.013, 8.516, 8.058], [-0.089, 5.694, 9.866], [-4.001, 5.754, 10.084], [1.982, 6.965, 9.967], [-1.997, 7.222, 9.986], [-3.98, 11.263, 10.146], [-6.056, 7.137, 10.138], [-0.417, 4.268, 11.824], [-1.797, 8.712, 11.969], [-2.086, 2.455, 12.097], [-3.757, 4.591, 12.28], [-3.881, 10.132, 12.392], [-5.901, 6.111, 12.443], [1.62, 4.106, 13.166], [-1.432, 5.796, 13.453], [0.007, 7.942, 13.801], [2.63, 6.447, 13.854], [-2.963, 7.799, 14.049], [-5.317, 6.497, 14.855], [0.28, 2.788, 15.096], [-2.89, 4.676, 15.23], [-4.934, 9.464, 15.244], [0.186, 5.624, 15.517], [-1.407, 9.445, 15.536], [-7.641, 5.939, 15.845], [-2.314, 2.186, 15.948], [1.121, 3.974, 17.379], [-4.186, 7.689, 17.008], [-1.705, 5.817, 17.327], [-0.457, 1.949, 17.836], [-5.509, 5.501, 17.567], [-3.127, 3.728, 17.968], [-4.39, 10.284, 17.982], [-1.871, 8.306, 17.876], [0.79, 6.478, 18.188], [-5.891, 7.956, 19.162], [-3.459, 6.389, 19.599], [-0.968, 4.56, 19.659], [-7.867, 6.239, 19.989], [-5.15, 4.378, 19.919], [-2.413, 2.326, 20.155], [1.76, 5.012, 20.44], [-3.582, 9.251, 20.542], [-0.973, 7.464, 20.559], [-5.89, 6.301, 21.682], [-3.259, 4.484, 21.785], [-0.339, 2.552, 21.671], [-5.737, 8.91, 22.214], [-3.224, 7.139, 22.201], [-0.462, 5.24, 22.172], [-4.62, 11.234, 22.833], [-1.874, 9.354, 22.893], [0.862, 7.393, 22.761], [-7.029, 7.708, 24.138], [-4.412, 5.851, 24.267], [-1.719, 3.949, 24.114], [-4.31, 8.772, 24.512], [-1.719, 6.921, 24.424], [1.026, 4.978, 24.482], [-6.854, 5.16, 24.971], [-4.18, 3.313, 24.959], [-1.5, 1.414, 24.894], [-6.134, 8.948, 26.426], [-3.491, 6.974, 26.626], [-0.82, 5.233, 26.32], [-7.605, 6.856, 26.794], [-5.103, 5.084, 27.085], [-2.229, 3.109, 26.838], [-3.677, 9.445, 27.261], [-1.038, 7.742, 27.153], [1.646, 5.925, 27.156]]}, "structure_relaxed_in_r2scan": {"lattice_angstrom": [[4.014, 5.676, 0.0], [-8.028, 5.676, 0.0], [3.73, -1.289, 47.568]], "species": ["Au", "Au", "Ga", "Ga", "Ga", "Ga", "Au", "Au", "Au", "Ga", "Au", "Au", "Au", "Au", "Ga", "Ga", "Al", "As", "Al", "Al", "As", "As", "Al", "As", "As", "Al", "As", "Al", "As", "As", "As", "Al", "Al", "Al", "Al", "Al", "Al", "As", "As", "As", "Al", "As", "Al", "As", "Al", "As", "Al", "As", "Al", "As", "Al", "As", "Al", "As", "Al", "As", "Al", "As", "Al", "As", "Al", "As", "Al", "As", "Al", "As", "Al", "As", "Al", "As", "Al", "As", "Al", "As", "Al", "As", "Al", "As", "Al", "As", "Al", "As", "As", "As", "As", "Al", "Al", "Al", "Al", "Al", "As", "As", "Al", "As", "As", "Al", "Al", "Au", "Au", "Ga", "Ga", "Ga", "Au", "Au", "Au", "Au", "Au", "Au", "Au", "Au", "Ga", "Ga", "Ga", "Ga", "Ga", "Ga", "Au", "Au", "Au", "Au", "Au", "Au", "Au", "Au", "Au", "Ga", "Ga", "Ga", "Au", "Au", "Au", "Au", "Au", "Au", "Ga", "Ga", "Ga", "Au", "Au", "Au", "Au", "Au", "Au", "Au", "Au", "Au", "Ga", "Ga", "Ga", "Ga", "Ga", "Ga", "Au", "Au", "Au", "Au", "Au", "Au"], "cartesian_positions_angstrom": [[-5.803, 6.733, -18.892], [-3.231, 4.994, -18.875], [-3.479, 10.508, -18.608], [-0.74, 6.008, -18.372], [-1.194, 8.845, -18.388], [1.918, 5.385, -18.173], [-2.807, 2.237, -18.057], [-3.46, 7.662, -17.66], [-0.151, 1.57, -17.552], [-5.869, 7.778, -16.433], [0.565, 4.153, -16.248], [-4.568, 10.079, -16.224], [-1.882, 5.519, -16.188], [-4.226, 4.185, -16.176], [-1.67, 2.897, -15.887], [-2.426, 8.917, -15.604], [-0.011, 5.707, -14.237], [-6.012, 6.977, -14.098], [-4.03, 11.265, -14.105], [-4.029, 5.548, -14.084], [2.013, 7.1, -13.982], [-2.093, 7.139, -13.922], [-6.036, 8.512, -12.14], [-0.003, 4.298, -12.154], [-4.035, 9.93, -12.03], [-1.992, 2.852, -12.0], [-4.003, 4.24, -12.004], [-2.013, 8.549, -11.912], [-6.038, 7.114, -10.087], [2.012, 7.098, -10.014], [-2.002, 7.071, -9.982], [0.014, 5.665, -10.083], [-4.02, 11.353, -10.032], [-4.031, 5.693, -10.034], [-6.026, 8.507, -8.048], [-2.008, 2.847, -8.02], [-2.004, 8.52, -8.008], [0.005, 4.263, -8.048], [-4.015, 9.931, -8.027], [-4.018, 4.267, -8.028], [-4.014, 5.676, -6.021], [-2.007, 7.095, -6.021], [0.0, 0.0, -6.021], [-6.021, 7.095, -6.021], [0.0, 5.676, -6.021], [-2.007, 1.419, -6.021], [-2.007, 8.514, -4.014], [-4.014, 4.257, -4.014], [2.007, 2.838, -4.014], [-4.014, 9.934, -4.014], [-2.007, 2.838, -4.014], [0.0, 4.257, -4.014], [-4.014, 5.676, -2.007], [-2.007, 7.095, -2.007], [0.0, 0.0, -2.007], [-6.021, 7.095, -2.007], [0.0, 5.676, -2.007], [-2.007, 1.419, -2.007], [-2.007, 8.514, 0.0], [-4.014, 4.257, 0.0], [2.007, 2.838, 0.0], [-4.014, 9.934, 0.0], [-2.007, 2.838, 0.0], [0.0, 4.257, 0.0], [-4.014, 5.676, 2.007], [-2.007, 7.095, 2.007], [0.0, 0.0, 2.007], [-6.021, 7.095, 2.007], [0.0, 5.676, 2.007], [-2.007, 1.419, 2.007], [-2.007, 8.514, 4.014], [-4.014, 4.257, 4.014], [2.007, 2.838, 4.014], [-4.014, 9.934, 4.014], [-2.007, 2.838, 4.014], [0.0, 4.257, 4.014], [-4.014, 5.676, 6.021], [-2.007, 7.095, 6.021], [0.0, 0.0, 6.021], [-6.021, 7.095, 6.021], [0.0, 5.676, 6.021], [-2.007, 1.419, 6.021], [-0.013, 4.21, 7.962], [-4.012, 9.942, 8.053], [-3.988, 4.305, 8.063], [-1.989, 8.578, 7.971], [-2.028, 2.823, 8.019], [-6.009, 8.521, 8.053], [-0.062, 5.714, 9.862], [-4.013, 5.76, 10.086], [2.012, 6.982, 9.95], [-1.995, 7.209, 9.97], [-3.951, 11.281, 10.134], [-6.047, 7.171, 10.15], [-0.379, 4.263, 11.791], [-1.757, 8.646, 11.96], [-2.015, 2.445, 12.094], [-3.771, 4.584, 12.272], [-3.837, 10.095, 12.377], [-5.869, 6.172, 12.469], [1.508, 4.236, 13.311], [-1.396, 5.762, 13.459], [0.056, 7.892, 13.724], [2.789, 6.443, 13.781], [-2.935, 7.773, 14.079], [-5.303, 6.494, 14.894], [0.232, 2.76, 15.199], [-2.891, 4.632, 15.202], [-4.934, 9.426, 15.244], [0.3, 5.584, 15.469], [-1.36, 9.413, 15.514], [-7.625, 5.903, 15.868], [-2.292, 2.164, 15.921], [1.083, 3.964, 17.48], [-4.205, 7.675, 17.056], [-1.672, 5.771, 17.249], [-0.432, 1.869, 17.936], [-5.536, 5.466, 17.591], [-3.1, 3.73, 17.97], [-4.4, 10.227, 17.992], [-1.827, 8.258, 17.835], [0.793, 6.519, 18.117], [-5.907, 7.854, 19.262], [-3.458, 6.271, 19.536], [-0.899, 4.439, 19.631], [-7.867, 6.174, 20.105], [-5.159, 4.266, 19.961], [-2.493, 2.287, 20.17], [1.743, 5.101, 20.39], [-3.586, 9.113, 20.468], [-1.006, 7.298, 20.54], [-5.815, 6.287, 21.738], [-3.174, 4.487, 21.781], [-0.49, 2.593, 21.783], [-5.829, 8.898, 22.087], [-3.195, 7.099, 22.234], [-0.45, 5.228, 22.205], [-4.684, 11.267, 22.737], [-1.878, 9.34, 22.819], [0.724, 7.494, 22.832], [-7.046, 7.781, 24.142], [-4.445, 5.894, 24.295], [-1.784, 4.064, 24.251], [-4.375, 8.844, 24.36], [-1.792, 7.022, 24.547], [0.992, 5.055, 24.467], [-6.914, 5.212, 24.883], [-4.209, 3.382, 25.089], [-1.512, 1.478, 24.865], [-6.17, 8.976, 26.42], [-3.53, 6.944, 26.688], [-0.791, 5.31, 26.391], [-7.614, 6.881, 26.797], [-5.193, 5.091, 27.065], [-2.101, 3.066, 26.935], [-3.742, 9.442, 27.152], [-1.07, 7.792, 27.265], [1.673, 5.885, 27.18]]}}], "notes_on_the_results": {"notes": ["the search could add or remove atoms at the chemical potentials given, as if from a reservoir, and the interface energy includes what that gained; had the two crystals been their only source, with pure elements left over, the same cells would give 0.58 J/m², or less if those elements reacted in turn", "the learned potential has this contact's own cell up to 4% from r²SCAN's, so its choice of cells, and the strain energy that the interface energy rests on, are less sure"]}, "run_times": ["structure search with the learned potential PET-MAD, 2 runs (126 to 158 atoms): 824 to 913 s each on 16 vCPUs (AMD EPYC).", "r²SCAN relaxation in our DFT code, 2 runs (126 to 158 atoms): 110 to 301 s each on 16 vCPUs (AMD EPYC).", "r²SCAN single point in our DFT code (126 atoms): 703 s on 16 vCPUs (AMD EPYC).", "r²SCAN single point in our DFT code (158 atoms): 439 s on 60 vCPUs (Intel Xeon)."]}